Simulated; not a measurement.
{"formula": "Ti5In6", "space_group": "Immm", "property": "plasma frequency and Fermi velocity", "method": {"name": "r²SCAN", "program": "The DFT code and BoltzTraP2 26.3.1", "known_error": "In our tests on 28 metals, its plasma frequencies missed the measured ones by 13% in the median and were mostly too high, most of all in the magnets Fe and FeSn, at 1.7 and 2.6 times the measured."}, "notes": ["BoltzTraP2 interpolated the bands from 588 irreducible k-points. The sums over the Fermi surface are at 300 K, without spin–orbit coupling. The plasma frequency is Drude's, unscreened. All electrons are taken to have one mean free path λ, which isn't calculated. Correlations that make electrons heavier are left out.", "These are the figures of the magnetic order that is given, and can change much with that order.", "The remaining notes are on the crystal's structure and ground state.", "r²SCAN can give a metal moments that are too large, or that the real one lacks, and can choose the wrong order."], "structure": {"cell": {"a": 4.594, "b": 7.244, "c": 13.276}, "sites": [["Ti", "2a", 0, 0, 0], ["Ti", "4i", 0, 0, 0.2937], ["Ti", "4j", 0.5, 0, 0.1508], ["In", "4h", 0, 0.2027, 0.5], ["In", "8l", 0, 0.2833, 0.1505]], "relaxed_in": "r²SCAN", "starting_structure": "a calculated one from the Alexandria database"}, "values": {"plasma_frequency_eV": 1.76, "rms_fermi_velocity_1e5_m_per_s": 2.25, "resistivity_times_mean_free_path_1e-16_ohm_m2": 39.4, "lowest_plasma_frequency_eV": 1.41, "highest_plasma_frequency_eV": 2.18, "resistivity_times_mean_free_path_along_best_axis_1e-16_ohm_m2": 25.4, "resistivity_times_mean_free_path_along_worst_axis_1e-16_ohm_m2": 57.7}, "ground_state": {"method": "r²SCAN", "program": "dft", "energy_above_hull_meV_per_atom": 78, "magnetic_order": "antiferromagnetic"}, "notes_on_the_results": {"notes": ["The plasma frequency is 2.18 eV along a, 1.61 along b and 1.41 along c, with a root mean square of 1.76. On their own k-mesh, these sums have 0.47 states per eV and atom at the Fermi level.", "The resistivity times λ is 25.4 × 10⁻¹⁶ Ω m² along a, 51.5 along b and 57.7 along c, with a harmonic mean of 39.4."]}, "run_times": {"this_property": ["r²SCAN single point with band energies, 8 runs (22 atoms, 210 k-points, spin-polarised): from 56 s (bands at 42 k-points) to 6.8 min (bands at 320 k-points) on 16 vCPUs, summing to 22 min.", "BoltzTraP2, band interpolation and Boltzmann transport, 4 runs (22 atoms, 26 bands): from 4 s (96 irreducible k-points) to 8 s (588 irreducible k-points) on 4 vCPUs (AMD EPYC), summing to 23 s.", "Together these used 6.0 vCPU-hours."]}}